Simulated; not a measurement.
{"series": "Core levels after adsorption of Ti(OiPr)4 on the close-packed faces of bare metals", "what_changes": "the metal", "about": "These values are gathered from the members' own records, and the series may have further members that aren't given here. A pair of members is compared in the methods that have both. The methods disagree on it if two put it in opposite orders, each by more than any stated margin, and it's otherwise too close to tell if one is within that margin. Signs are counted likewise. A percentage is null where the mean size is within the margin. Agreement between methods doesn't show that they're right.", "quantities": [{"quantity": "Ti 2p3/2 binding energy from the Fermi level, in eV", "methods_and_checks": ["Plane-wave PAW DFT in VASP 6.6.1, as the difference of total energies with and without a core hole, corrected on a surface for the hole's periodic images. Each functional takes the same structure, which r²SCAN+rVV10 in our DFT code relaxed, mostly from a learned potential's proposal. Each element's binding energies are tied to one measured line, so the functionals' agreement on their size shows little, and it's their changes between members that test them. The runs have a frozen core, and on our test molecules r²SCAN's 2p shifts of Al, Si, P and S were on average 6 to 7% larger than all-electron PySCF's, by up to 0.6 eV, and some metals' were off by as large a share or more. A small shift whose initial- and final-state parts nearly cancel can be off by a larger one. A member with unlike atoms of an element gives the sort that its note names. Unless the quantity names an element, that atom can be of another element from one member to the next, as the one that binds comes first. Outside metals each face has its own zero, its vacuum level, so a change of binding energy between faces includes that of their potentials, and spectra wouldn't show it as it stands. Members can differ in their site and coverage, and their own records have the known errors."], "members": [{"member": "bare Cu(111)", "note": "2p3/2 of Ti in Ti(OiPr)4, bonded to 4 O; its own record has a doubt; its sort is unchecked against measurements. The runs have no spin, and for such a Ti cases with and without spin compare poorly.", "RPBE": 456.25, "PBEsol": 456.22}, {"member": "bare Mo(110)", "note": "2p3/2 of Ti in Ti(OiPr)4, bonded to 4 O; its own record has a doubt; its sort is unchecked against measurements. The runs have no spin, and for such a Ti cases with and without spin compare poorly.", "RPBE": 455.42, "PBEsol": 455.4}, {"member": "bare Ru(0001)", "note": "2p3/2 of Ti in Ti(OiPr)4, bonded to 4 O; its own record has a doubt; its sort is unchecked against measurements. The runs have no spin, and for such a Ti cases with and without spin compare poorly.", "RPBE": 455.82, "PBEsol": 455.79}, {"member": "bare Ir(111)", "note": "2p3/2 of Ti in Ti(OiPr)4, bonded to 4 O; its own record has a doubt; its sort is unchecked against measurements. The runs have no spin, and for such a Ti cases with and without spin compare poorly.", "RPBE": 456.01, "PBEsol": 455.97}]}, {"quantity": "shift from free Ti(OiPr)4's Ti bonded to 4 O, in eV", "methods_and_checks": ["Plane-wave PAW DFT in VASP 6.6.1, as the difference of total energies with and without a core hole, corrected on a surface for the hole's periodic images. Each functional takes the same structure, which r²SCAN+rVV10 in our DFT code relaxed, mostly from a learned potential's proposal. Each element's binding energies are tied to one measured line, so the functionals' agreement on their size shows little, and it's their changes between members that test them. The runs have a frozen core, and on our test molecules r²SCAN's 2p shifts of Al, Si, P and S were on average 6 to 7% larger than all-electron PySCF's, by up to 0.6 eV, and some metals' were off by as large a share or more. A small shift whose initial- and final-state parts nearly cancel can be off by a larger one. A member with unlike atoms of an element gives the sort that its note names. Unless the quantity names an element, that atom can be of another element from one member to the next, as the one that binds comes first. Outside metals each face has its own zero, its vacuum level, so a change of binding energy between faces includes that of their potentials, and spectra wouldn't show it as it stands. Members can differ in their site and coverage, and their own records have the known errors."], "members": [{"member": "bare Cu(111)", "note": "2p3/2 of Ti in Ti(OiPr)4, bonded to 4 O; counted from free Ti(OiPr)4's Ti bonded to 4 O; its own record has a doubt; its sort is unchecked against measurements. The runs have no spin, and for such a Ti cases with and without spin compare poorly.", "RPBE": -1.14, "PBEsol": -0.84}, {"member": "bare Mo(110)", "note": "2p3/2 of Ti in Ti(OiPr)4, bonded to 4 O; counted from free Ti(OiPr)4's Ti bonded to 4 O; its own record has a doubt; its sort is unchecked against measurements. The runs have no spin, and for such a Ti cases with and without spin compare poorly.", "RPBE": -2.13, "PBEsol": -1.84}, {"member": "bare Ru(0001)", "note": "2p3/2 of Ti in Ti(OiPr)4, bonded to 4 O; counted from free Ti(OiPr)4's Ti bonded to 4 O; its own record has a doubt; its sort is unchecked against measurements. The runs have no spin, and for such a Ti cases with and without spin compare poorly.", "PBEsol": -1.01}, {"member": "bare Ir(111)", "note": "2p3/2 of Ti in Ti(OiPr)4, bonded to 4 O; counted from free Ti(OiPr)4's Ti bonded to 4 O; its own record has a doubt; its sort is unchecked against measurements. The runs have no spin, and for such a Ti cases with and without spin compare poorly.", "RPBE": -0.64, "PBEsol": -0.37}]}, {"quantity": "O 1s binding energy from the Fermi level, in eV", "methods_and_checks": ["Plane-wave PAW DFT in VASP 6.6.1, as the difference of total energies with and without a core hole, corrected on a surface for the hole's periodic images. Each functional takes the same structure, which r²SCAN+rVV10 in our DFT code relaxed, mostly from a learned potential's proposal. Each element's binding energies are tied to one measured line, so the functionals' agreement on their size shows little, and it's their changes between members that test them. The runs have a frozen core, and on our test molecules r²SCAN's 2p shifts of Al, Si, P and S were on average 6 to 7% larger than all-electron PySCF's, by up to 0.6 eV, and some metals' were off by as large a share or more. A small shift whose initial- and final-state parts nearly cancel can be off by a larger one. A member with unlike atoms of an element gives the sort that its note names. Unless the quantity names an element, that atom can be of another element from one member to the next, as the one that binds comes first. Outside metals each face has its own zero, its vacuum level, so a change of binding energy between faces includes that of their potentials, and spectra wouldn't show it as it stands. Members can differ in their site and coverage, and their own records have the known errors."], "members": [{"member": "bare Cu(111)", "note": "1s of O in Ti(OiPr)4, bonded to C and Ti, and to Cu of the surface; its sort is unchecked against measurements", "r²SCAN": 531.67, "RPBE": 531.6, "PBEsol": 531.69}, {"member": "bare Mo(110)", "note": "1s of O in Ti(OiPr)4, bonded to C and Ti, and to 2 Mo of the surface; its sort is unchecked against measurements", "r²SCAN": 532.03, "RPBE": 531.99, "PBEsol": 532.17}, {"member": "bare Ru(0001)", "note": "1s of O in Ti(OiPr)4, bonded to C and Ti, and to Ru of the surface; its sort is unchecked against measurements", "r²SCAN": 531.63, "RPBE": 531.58, "PBEsol": 531.73}, {"member": "bare Ir(111)", "note": "1s of O in Ti(OiPr)4, bonded to C and Ti, and to Ir of the surface; its sort is unchecked against measurements", "r²SCAN": 531.38, "RPBE": 531.35, "PBEsol": 531.5}], "agreement": {"margin": 0.1, "all methods": {"on_each_member's_sign": {"agree": 4, "disagree": 0}, "on_each_pair's_order": {"agree": 5, "disagree": 0, "too_close_to_tell": 1}}, "RPBE against r²SCAN": {"on_each_member's_sign": {"agree": 4, "disagree": 0}, "on_each_pair's_order": {"agree": 5, "disagree": 0, "too_close_to_tell": 1}, "mean_difference": -0.0475, "mean_absolute_difference_as_percent_of_the_mean_size": 0.0, "mean_absolute_difference_in_changes_between_members_as_percent_of_their_mean_size": 6.5}, "PBEsol against r²SCAN": {"on_each_member's_sign": {"agree": 4, "disagree": 0}, "on_each_pair's_order": {"agree": 5, "disagree": 0, "too_close_to_tell": 1}, "mean_difference": 0.095, "mean_absolute_difference_as_percent_of_the_mean_size": 0.0, "mean_absolute_difference_in_changes_between_members_as_percent_of_their_mean_size": 19.1}}}, {"quantity": "shift from free Ti(OiPr)4's O bonded to C and Ti, in eV", "methods_and_checks": ["Plane-wave PAW DFT in VASP 6.6.1, as the difference of total energies with and without a core hole, corrected on a surface for the hole's periodic images. Each functional takes the same structure, which r²SCAN+rVV10 in our DFT code relaxed, mostly from a learned potential's proposal. Each element's binding energies are tied to one measured line, so the functionals' agreement on their size shows little, and it's their changes between members that test them. The runs have a frozen core, and on our test molecules r²SCAN's 2p shifts of Al, Si, P and S were on average 6 to 7% larger than all-electron PySCF's, by up to 0.6 eV, and some metals' were off by as large a share or more. A small shift whose initial- and final-state parts nearly cancel can be off by a larger one. A member with unlike atoms of an element gives the sort that its note names. Unless the quantity names an element, that atom can be of another element from one member to the next, as the one that binds comes first. Outside metals each face has its own zero, its vacuum level, so a change of binding energy between faces includes that of their potentials, and spectra wouldn't show it as it stands. Members can differ in their site and coverage, and their own records have the known errors."], "members": [{"member": "bare Cu(111)", "note": "1s of O in Ti(OiPr)4, bonded to C and Ti, and to Cu of the surface; counted from free Ti(OiPr)4's O bonded to C and Ti; its sort is unchecked against measurements", "r²SCAN": 0.19, "RPBE": 0.03, "PBEsol": 0.18}, {"member": "bare Mo(110)", "note": "1s of O in Ti(OiPr)4, bonded to C and Ti, and to 2 Mo of the surface; counted from free Ti(OiPr)4's O bonded to C and Ti; its sort is unchecked against measurements", "r²SCAN": 0.34, "RPBE": 0.26, "PBEsol": 0.48}, {"member": "bare Ru(0001)", "note": "1s of O in Ti(OiPr)4, bonded to C and Ti, and to Ru of the surface; counted from free Ti(OiPr)4's O bonded to C and Ti; its sort is unchecked against measurements", "r²SCAN": 0.35, "RPBE": 0.27, "PBEsol": 0.47}, {"member": "bare Ir(111)", "note": "1s of O in Ti(OiPr)4, bonded to C and Ti, and to Ir of the surface; counted from free Ti(OiPr)4's O bonded to C and Ti; its sort is unchecked against measurements", "r²SCAN": 0.62, "RPBE": 0.53, "PBEsol": 0.71}], "agreement": {"margin": 0.1, "all methods": {"on_each_member's_sign": {"agree": 3, "disagree": 0, "too_close_to_tell": 1}, "on_each_pair's_order": {"agree": 5, "disagree": 0, "too_close_to_tell": 1}}, "RPBE against r²SCAN": {"on_each_member's_sign": {"agree": 3, "disagree": 0, "too_close_to_tell": 1}, "on_each_pair's_order": {"agree": 5, "disagree": 0, "too_close_to_tell": 1}, "mean_difference": -0.102, "mean_absolute_difference_as_percent_of_the_mean_size": 27.3, "mean_absolute_difference_in_changes_between_members_as_percent_of_their_mean_size": 19.2}, "PBEsol against r²SCAN": {"on_each_member's_sign": {"agree": 4, "disagree": 0}, "on_each_pair's_order": {"agree": 5, "disagree": 0, "too_close_to_tell": 1}, "mean_difference": 0.085, "mean_absolute_difference_as_percent_of_the_mean_size": 24.0, "mean_absolute_difference_in_changes_between_members_as_percent_of_their_mean_size": 36.9}}}, {"quantity": "C 1s binding energy from the Fermi level, in eV", "methods_and_checks": ["Plane-wave PAW DFT in VASP 6.6.1, as the difference of total energies with and without a core hole, corrected on a surface for the hole's periodic images. Each functional takes the same structure, which r²SCAN+rVV10 in our DFT code relaxed, mostly from a learned potential's proposal. Each element's binding energies are tied to one measured line, so the functionals' agreement on their size shows little, and it's their changes between members that test them. The runs have a frozen core, and on our test molecules r²SCAN's 2p shifts of Al, Si, P and S were on average 6 to 7% larger than all-electron PySCF's, by up to 0.6 eV, and some metals' were off by as large a share or more. A small shift whose initial- and final-state parts nearly cancel can be off by a larger one. A member with unlike atoms of an element gives the sort that its note names. Unless the quantity names an element, that atom can be of another element from one member to the next, as the one that binds comes first. Outside metals each face has its own zero, its vacuum level, so a change of binding energy between faces includes that of their potentials, and spectra wouldn't show it as it stands. Members can differ in their site and coverage, and their own records have the known errors."], "members": [{"member": "bare Cu(111)", "note": "1s of C in Ti(OiPr)4, bonded to H, O and 2 C; the mean of 3 at 286.45 and 1 at 287.95 in r²SCAN; its own record has a doubt; its sort is unchecked against measurements. With a hole in every cell the work function is under 2 eV, so the species probably draws too many electrons.", "r²SCAN": 286.83, "RPBE": 286.77, "PBEsol": 286.74}, {"member": "bare Mo(110)", "note": "1s of C in Ti(OiPr)4, bonded to H, O and 2 C; its sort is unchecked against measurements", "r²SCAN": 286.73, "RPBE": 286.64, "PBEsol": 286.66}, {"member": "bare Ru(0001)", "note": "1s of C in Ti(OiPr)4, bonded to H, O and 2 C; its sort is unchecked against measurements", "r²SCAN": 286.18, "RPBE": 286.1, "PBEsol": 286.11}, {"member": "bare Ir(111)", "note": "1s of C in Ti(OiPr)4, bonded to H, O and 2 C; its sort is unchecked against measurements", "r²SCAN": 285.84, "RPBE": 285.8, "PBEsol": 285.82}], "agreement": {"margin": 0.1, "all methods": {"on_each_member's_sign": {"agree": 4, "disagree": 0}, "on_each_pair's_order": {"agree": 5, "disagree": 0, "too_close_to_tell": 1}}, "RPBE against r²SCAN": {"on_each_member's_sign": {"agree": 4, "disagree": 0}, "on_each_pair's_order": {"agree": 5, "disagree": 0, "too_close_to_tell": 1}, "mean_difference": -0.0675, "mean_absolute_difference_as_percent_of_the_mean_size": 0.0, "mean_absolute_difference_in_changes_between_members_as_percent_of_their_mean_size": 4.8}, "PBEsol against r²SCAN": {"on_each_member's_sign": {"agree": 4, "disagree": 0}, "on_each_pair's_order": {"agree": 5, "disagree": 0, "too_close_to_tell": 1}, "mean_difference": -0.0625, "mean_absolute_difference_as_percent_of_the_mean_size": 0.0, "mean_absolute_difference_in_changes_between_members_as_percent_of_their_mean_size": 6.0}}}, {"quantity": "shift from free Ti(OiPr)4's C bonded to H, O and 2 C, in eV", "methods_and_checks": ["Plane-wave PAW DFT in VASP 6.6.1, as the difference of total energies with and without a core hole, corrected on a surface for the hole's periodic images. Each functional takes the same structure, which r²SCAN+rVV10 in our DFT code relaxed, mostly from a learned potential's proposal. Each element's binding energies are tied to one measured line, so the functionals' agreement on their size shows little, and it's their changes between members that test them. The runs have a frozen core, and on our test molecules r²SCAN's 2p shifts of Al, Si, P and S were on average 6 to 7% larger than all-electron PySCF's, by up to 0.6 eV, and some metals' were off by as large a share or more. A small shift whose initial- and final-state parts nearly cancel can be off by a larger one. A member with unlike atoms of an element gives the sort that its note names. Unless the quantity names an element, that atom can be of another element from one member to the next, as the one that binds comes first. Outside metals each face has its own zero, its vacuum level, so a change of binding energy between faces includes that of their potentials, and spectra wouldn't show it as it stands. Members can differ in their site and coverage, and their own records have the known errors."], "members": [{"member": "bare Cu(111)", "note": "With a hole in every cell the work function is under 2 eV, so the species probably draws too many electrons.", "r²SCAN": -0.07, "RPBE": -0.25, "PBEsol": -0.12}, {"member": "bare Mo(110)", "note": "1s of C in Ti(OiPr)4, bonded to H, O and 2 C; counted from free Ti(OiPr)4's C bonded to H, O and 2 C; its sort is unchecked against measurements", "r²SCAN": -0.38, "RPBE": -0.54, "PBEsol": -0.38}, {"member": "bare Ru(0001)", "note": "1s of C in Ti(OiPr)4, bonded to H, O and 2 C; counted from free Ti(OiPr)4's C bonded to H, O and 2 C; its sort is unchecked against measurements", "r²SCAN": -0.52, "RPBE": -0.66, "PBEsol": -0.5}, {"member": "bare Ir(111)", "note": "1s of C in Ti(OiPr)4, bonded to H, O and 2 C; counted from free Ti(OiPr)4's C bonded to H, O and 2 C; its sort is unchecked against measurements", "r²SCAN": -0.35, "RPBE": -0.47, "PBEsol": -0.32}], "agreement": {"margin": 0.1, "all methods": {"on_each_member's_sign": {"agree": 3, "disagree": 0, "too_close_to_tell": 1}, "on_each_pair's_order": {"agree": 5, "disagree": 0, "too_close_to_tell": 1}}, "RPBE against r²SCAN": {"on_each_member's_sign": {"agree": 3, "disagree": 0, "too_close_to_tell": 1}, "on_each_pair's_order": {"agree": 5, "disagree": 0, "too_close_to_tell": 1}, "mean_difference": -0.15, "mean_absolute_difference_as_percent_of_the_mean_size": 45.5, "mean_absolute_difference_in_changes_between_members_as_percent_of_their_mean_size": 14.5}, "PBEsol against r²SCAN": {"on_each_member's_sign": {"agree": 3, "disagree": 0, "too_close_to_tell": 1}, "on_each_pair's_order": {"agree": 5, "disagree": 0, "too_close_to_tell": 1}, "mean_difference": 0.0, "mean_absolute_difference_as_percent_of_the_mean_size": 7.6, "mean_absolute_difference_in_changes_between_members_as_percent_of_their_mean_size": 18.8}}}, {"quantity": "shift from free Ti(OiPr)4's C bonded to 3 H and C, in eV", "methods_and_checks": ["Plane-wave PAW DFT in VASP 6.6.1, as the difference of total energies with and without a core hole, corrected on a surface for the hole's periodic images. Each functional takes the same structure, which r²SCAN+rVV10 in our DFT code relaxed, mostly from a learned potential's proposal. Each element's binding energies are tied to one measured line, so the functionals' agreement on their size shows little, and it's their changes between members that test them. The runs have a frozen core, and on our test molecules r²SCAN's 2p shifts of Al, Si, P and S were on average 6 to 7% larger than all-electron PySCF's, by up to 0.6 eV, and some metals' were off by as large a share or more. A small shift whose initial- and final-state parts nearly cancel can be off by a larger one. A member with unlike atoms of an element gives the sort that its note names. Unless the quantity names an element, that atom can be of another element from one member to the next, as the one that binds comes first. Outside metals each face has its own zero, its vacuum level, so a change of binding energy between faces includes that of their potentials, and spectra wouldn't show it as it stands. Members can differ in their site and coverage, and their own records have the known errors."], "members": [{"member": "bare Cu(111)", "note": "1s of C in Ti(OiPr)4, bonded to 3 H and C; the mean of 6 at -0.02 and 2 at 1.18 in r²SCAN; counted from free Ti(OiPr)4's C bonded to 3 H and C; its own record has a doubt; its sort is unchecked against measurements. With a hole in every cell the work function is under 2 eV, so the species probably draws too many electrons.", "r²SCAN": 0.28, "RPBE": 0.08, "PBEsol": 0.21}, {"member": "bare Mo(110)", "note": "1s of C in Ti(OiPr)4, bonded to 3 H and C; counted from free Ti(OiPr)4's C bonded to 3 H and C; its sort is unchecked against measurements", "r²SCAN": -0.28, "RPBE": -0.41, "PBEsol": -0.27}, {"member": "bare Ru(0001)", "note": "1s of C in Ti(OiPr)4, bonded to 3 H and C; counted from free Ti(OiPr)4's C bonded to 3 H and C; its sort is unchecked against measurements", "r²SCAN": -0.15, "RPBE": -0.27, "PBEsol": -0.15}, {"member": "bare Ir(111)", "note": "1s of C in Ti(OiPr)4, bonded to 3 H and C; counted from free Ti(OiPr)4's C bonded to 3 H and C; its sort is unchecked against measurements", "r²SCAN": 0.12, "RPBE": 0.01, "PBEsol": 0.13}], "agreement": {"margin": 0.1, "all methods": {"on_each_member's_sign": {"agree": 2, "disagree": 0, "too_close_to_tell": 2}, "on_each_pair's_order": {"agree": 5, "disagree": 0, "too_close_to_tell": 1}}, "RPBE against r²SCAN": {"on_each_member's_sign": {"agree": 2, "disagree": 0, "too_close_to_tell": 2}, "on_each_pair's_order": {"agree": 5, "disagree": 0, "too_close_to_tell": 1}, "mean_difference": -0.14, "mean_absolute_difference_as_percent_of_the_mean_size": 67.5, "mean_absolute_difference_in_changes_between_members_as_percent_of_their_mean_size": 14.4}, "PBEsol against r²SCAN": {"on_each_member's_sign": {"agree": 4, "disagree": 0}, "on_each_pair's_order": {"agree": 5, "disagree": 0, "too_close_to_tell": 1}, "mean_difference": -0.0125, "mean_absolute_difference_as_percent_of_the_mean_size": 10.8, "mean_absolute_difference_in_changes_between_members_as_percent_of_their_mean_size": 12.8}}}, {"quantity": "shift from the substrate's own line, of a surface atom that the species has changed, in eV", "methods_and_checks": ["Plane-wave PAW DFT in VASP 6.6.1, as the difference of total energies with and without a core hole, corrected on a surface for the hole's periodic images. Each functional takes the same structure, which r²SCAN+rVV10 in our DFT code relaxed, mostly from a learned potential's proposal. Each element's binding energies are tied to one measured line, so the functionals' agreement on their size shows little, and it's their changes between members that test them. The runs have a frozen core, and on our test molecules r²SCAN's 2p shifts of Al, Si, P and S were on average 6 to 7% larger than all-electron PySCF's, by up to 0.6 eV, and some metals' were off by as large a share or more. A small shift whose initial- and final-state parts nearly cancel can be off by a larger one. A member with unlike atoms of an element gives the sort that its note names. Unless the quantity names an element, that atom can be of another element from one member to the next, as the one that binds comes first. Outside metals each face has its own zero, its vacuum level, so a change of binding energy between faces includes that of their potentials, and spectra wouldn't show it as it stands. Members can differ in their site and coverage, and their own records have the known errors."], "members": [{"member": "bare Cu(111)", "note": "2p3/2 of surface Cu bonded to 9 Cu, and to O of the species; its sort is unchecked against measurements", "r²SCAN": -0.25, "RPBE": -0.27, "PBEsol": -0.28}, {"member": "bare Mo(110)", "note": "3d5/2 of surface Mo bonded to 10 Mo, and to O of the species; its sort is unchecked against measurements", "r²SCAN": -0.12, "RPBE": -0.13, "PBEsol": -0.11}, {"member": "bare Ru(0001)", "note": "3d5/2 of surface Ru bonded to 9 Ru, and to O of the species; its sort is unchecked against measurements", "r²SCAN": -0.18, "RPBE": -0.17, "PBEsol": -0.14}, {"member": "bare Ir(111)", "note": "4f7/2 of surface Ir bonded to 9 Ir, and to O of the species; its sort is unchecked against measurements", "r²SCAN": -0.17, "RPBE": -0.18, "PBEsol": -0.17}], "agreement": {"margin": 0.1, "all methods": {"on_each_member's_sign": {"agree": 4, "disagree": 0}, "on_each_pair's_order": {"agree": 1, "disagree": 0, "too_close_to_tell": 5}}, "RPBE against r²SCAN": {"on_each_member's_sign": {"agree": 4, "disagree": 0}, "on_each_pair's_order": {"agree": 1, "disagree": 0, "too_close_to_tell": 5}, "mean_difference": -0.0075, "mean_absolute_difference_as_percent_of_the_mean_size": 6.9, "mean_absolute_difference_in_changes_between_members_as_percent_of_their_mean_size": null}, "PBEsol against r²SCAN": {"on_each_member's_sign": {"agree": 4, "disagree": 0}, "on_each_pair's_order": {"agree": 1, "disagree": 0, "too_close_to_tell": 5}, "mean_difference": 0.005, "mean_absolute_difference_as_percent_of_the_mean_size": 11.1, "mean_absolute_difference_in_changes_between_members_as_percent_of_their_mean_size": null}}}]}